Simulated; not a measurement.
{"formula": "SrCa2Mg2In2", "space_group": "R-3m", "property": "optical response and colour of a metal", "method": {"name": "r²SCAN", "program": "dft", "known_error": "In our tests on 21 metals, its reflectance near 633 nm missed the measured one by 4 percentage points in the median, but by 19 to 28 in copper, TiN and AuAl₂, and in an earlier test by 38 in VN."}, "notes": ["The spectrum is that of independent particles, without local fields or spin–orbit coupling. The free electrons' damping isn't calculated, but taken as 0.1 eV. The transitions between bands are smeared by 0.1 eV, and their lifetimes, which would smooth peaks and dips, are left out.", "A reflectance is a flat surface's at normal incidence, and the colour is that of its mirror reflection in daylight. They and ε are means over polarisations. The film is free-standing and has that mean ε, and the sunlight is AM1.5G. The sphere is far smaller than the wavelength, and a value for a range is a mean over photon energy. The dip is the lowest clear local minimum from 390 to 750 nm, and its place is only rough.", "The lowest plasmon is taken as the first energy at which ε₁ rises through zero with an ε₂ under 2, or under 5 if that zero is sharp. The strongest peak of energy loss can lie far higher. Over 8 eV ε₁ often grazes zero, so the plasmon can be many eV wide, and another zero could have counted. Its energy hasn't been tested against measurement."], "values": {"unscreened_plasma_energy_of_free_electrons_eV": 1.95, "least_unscreened_plasma_energy_over_polarisations_eV": 1.86, "polarisation_of_plasmon_and_onset": "none, as they are those of the mean ε", "lowest_plasmon_eV": 10.4, "interband_onset_eV": null, "reflectance_percent": {"450 nm": 51, "550 nm": 56, "633 nm": 56, "650 nm": 57}, "permittivity_at_633_nm": {"ε1": -3.4, "ε2": 19}, "dip_in_reflectance": {"wavelength_nm": 420, "reflectance_percent": 48}, "interband_ε2": {"0.5 eV": 16, "0.75 eV": 18, "1 eV": 23, "1.25 eV": 24, "1.5 eV": 33, "2 eV": 18, "3 eV": 10, "5 eV": 3.3}, "plasmonic_quality_−ε1/ε2_at_633_nm": 0.19, "colour_CIELAB": {"L*": 80, "a*": -2, "b*": 4, "C*": 5}, "sunlight_absorbed_by_an_opaque_piece_percent": 45, "daylight_through_a_10_nm_film_percent": 26, "width_of_hyperbolic_range_eV": 0.0, "absorption_of_a_small_sphere_in_water_um2_per_um3": {"400 to 700 nm": 20, "700 to 1350 nm": 3.6}, "mean_interband_ε2_from_800_to_2500_nm": 23}, "structure": {"cell": {"a": 5.096, "c": 29.238}, "sites": [["Sr", "3a", 0, 0, 0], ["Ca", "6c", 0, 0, 0.1307], ["Mg", "6c", 0, 0, 0.4076], ["In", "6c", 0, 0, 0.2519]], "relaxed_in": "r²SCAN", "starting_structure": "a calculated one from the Alexandria database"}, "ground_state": {"method": "r²SCAN", "program": "dft", "energy_above_hull_meV_per_atom": 30, "magnetic_order": "none"}, "notes_on_the_results": {"notes": ["The free electrons' plasma energy is 1.95 eV (2.0 across c and 1.9 along c). The mean ε₁ first rises through zero at 0.33 eV, but with an ε₂ of 22 that is too damped to count as a plasmon. The lowest zero that is sharp, or has little loss, is the plasmon at 10.40 eV.", "Up to 8 eV, the mean ε₂ of the transitions between bands has a local peak of 37 at 1.6 eV. It is already over 1 at 0.3 eV, the lowest energy that is looked at, so no onset is given. A clear window, in which it stays under 1 just above the plasmon, is looked for only where the plasmon lies under 5 eV.", "At 633 nm, depending on the polarisation, it reflects 58% across c and 52% along c, a contrast of 6 points.", "The absorption of a small sphere of it in water has no strong, clear peak between 0.5 and 5 eV, but rises to 157 μm² per μm³ by 5 eV. The sphere's plasmon needs ε₁ near −3.5 and a small ε₂.", "From 2.77 eV to 2.97 eV, ε₁ is negative for one polarisation and positive for another, and that is the widest of several such stretches. But to count as hyperbolic it has to be larger in size than ε₂ in both, and no such range is 0.05 eV wide. Within that stretch it comes nearest at 2.88 eV, where ε is −4.1 + 8.7i across c and 1.4 + 10i along c."]}, "run_times": {"this_property": ["r²SCAN single point with independent-particle optics (7 atoms, 338 k-points, 169-point k-mesh for the optics, 114 bands, k·p interpolation between the k-points): 64 s on 4 vCPUs (AMD EPYC)."]}}